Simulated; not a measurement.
{"subject": "Diffusion of one Ta adatom on bare rutile TiO₂(110)", "series": ["Adatoms on bare rutile TiO₂(110), in which the adatom changes", "Ta adatoms on bare faces of compounds and semiconductors, in which the substrate changes"], "substrate": "The cell has Ti₃₆H₁₂O₇₈ and one adatom, in 10.97 × 10.97 Å at 72°, and is 25.6 Å high. The slab was cut from the bulk crystal, with 3 trilayers, of which the lowest is held. Its back has split water, which stands in for the crystal below. Its lattice constants are r²SCAN+rVV10's. Binding on this face swings with the number of layers. On the bare slab, split water is bound about 0.1 eV (8%) more strongly than the mean for six and seven layers, and NH₃ within 2% of it. The slab's highest filled level lies in its lower half, about 0.3 eV inside the upper half's gap. The clean slab was relaxed in each semilocal method, also from one random shake, which found nothing lower by over 0.02 eV.", "method": {"r²SCAN+rVV10": "Plane-wave PAW in the DFT code, with a cutoff of 570 eV (the middle of a smooth one), 2 × 2 k-points centred on Γ, Gaussian smearing of 0.01 eV extrapolated to zero, and a dipole correction. Spin is collinear, with a free moment. Each site and saddle is converged to 0.03 eV/Å on DFT's own forces, and each saddle's DFT curvature along its path is negative or nearly zero, unless a doubt says otherwise. Forces had an SCF tolerance of 1e-6 eV an atom, which is looser than the default. Each energy had the default, and the program's search for lower electronic states.", "rev-vdW-DF2": "Converged in the same way in the same cell, with a cutoff of 510 eV. Its points began at r²SCAN+rVV10's, and it had no search of its own for other sites or paths.", "PBEsol": "Converged in the same way in the same cell, with a cutoff of 510 eV. Its points began at r²SCAN+rVV10's, and it had no search of its own for other sites or paths.", "HSE06+D3(BJ)": "Single points on r²SCAN+rVV10's structures, at 510 eV, with the search for lower electronic states. D3 has its published weights, under which its coefficients can jump along a path, so the barriers are HSE06's without it. Only each route's highest saddle was repeated.", "search": "The learned potential PET-MAD-S v1.6.0, corrected to this case's 193 r²SCAN+rVV10 points, proposed the structures. From 16 unlike places it found 12 sites and traced 31 paths between sites. Exchange with the surface's atoms isn't covered. Every energy here is DFT's, but which sites a saddle joins, and the stability of each point in other directions, rest on that corrected potential. Routes that stop at a minimum beneath the surface weren't sought.", "left_out": "The energies have no zero-point or thermal part, and no spin–orbit coupling. The cell is neutral, and the surface has no defects but those named."}, "known_errors": ["Against 87 measured barriers on flat faces, mostly of metals, r²SCAN+rVV10's median error is 26% (0.08 eV), more often too high than too low, which misses our mark of 20%. Between cases that share an adatom or a substrate and differ by over 0.1 eV, it has the right order in 169 of 186 pairs, with a mean error of 47% of the mean difference. The measurements have errors too, and those of different laboratories sometimes differ severalfold. Only 9 of them aren't on metals (Ge(001), Si(001), TiO2(110), graphene), and there the median error is 31% (0.09 eV), or 26% in PBEsol.", "Against 26 measured adsorption energies of metal atoms, nearly all on metals, r²SCAN+rVV10's median error is 26% (0.53 eV; always guessing the measured median gives 15%), and it binds too strongly in 21. That misses our mark of 10%.", "A harder search from other starts, begun on another potential, was made for 19 random cases of this sort (4 slower ones, on the less symmetric faces above all, had not ended, and may do worse). It changed 1 of 18 barriers by over 0.03 eV (+0.12 eV), and 3 more had a value in only one of the searches. Rearranged structures are only met by chance, and it met one over 0.1 eV below the usual search's lowest in 4 of those cases. In one its lowest site was 0.1 eV (3%) lower.", "Thicker or wider slabs of this sort weren't tried with an adatom."], "meanings": "An adsorption energy is from the clean slab and the free atom, and is negative where the atom binds. A barrier for hopping is the highest saddle on the lowest route that was found from the adatom's lowest site to a copy of it, less that site's energy. A structure counts as rearranged, and not as a site, if an atom of the slab has left its place, or if the adatom lies over 2 Å below where it would touch the slab from above (by covalent radii).", "doubts": ["Some of these results are doubtful; see the notes after them."], "energies_eV": {"barrier for hopping, in any other direction": {"r²SCAN+rVV10": 2.568, "HSE06": 2.504}, "adsorption energy": {"r²SCAN+rVV10": -6.602, "HSE06+D3(BJ)": -6.195}, "adsorption energy in the rearranged structure": {"r²SCAN+rVV10": -8.643}}, "not_found": ["rev-vdW-DF2 lacks a value where a point relaxed away to another place.", "PBEsol lacks a value where a point relaxed away to another place.", "r²SCAN+rVV10 has no barrier for hopping in the easiest direction, as its search was stopped before it had converged both the site and the saddle."], "agreement_between_methods": ["The adsorption energy spans 0.407 eV among these 2 methods, or 6% of their mean size.", "They agree on the sign of each energy that more than one of them gives."], "routes_in_r²SCAN+rVV10": {"barrier for hopping, in any other direction": "The route runs across the [001] rows. On the corrected potential the route has 6 moves, of 0.4, 1.4, 2.4, 1.4, 1.5 and 1.2 Å, and advances by (-3.8, 5.2) Å. At its highest saddle it is mostly the surface's atoms that move."}, "sites_and_saddles_in_r²SCAN+rVV10": {"lowest site": {"nearest_neighbours_A": "1 O at 1.82, 1 O at 1.84, 1 O at 1.86, 1 Ti at 2.61", "height_over_the_clean_slab's_outermost_atom_A": 0.51, "most_displaced_atom_of_the_slab": "O, by 0.90 Å, with its neighbours 1 Ta at 1.86, 1 Ti at 2.08, 1 Ti at 2.12 Å", "adatom's_Bader_charge_e": 2.01, "adatom's_Hirshfeld_moment_muB": 0.01, "cell's_moment_muB": 2.0, "atoms_around_the_adatom_A": "Ta 0.00 0.00 0.00; O -0.75 -1.65 -0.11; O 1.78 0.13 -0.44; O -0.93 1.35 -0.87; Ti 0.85 -0.89 -2.30; O 1.78 -2.31 -1.62; O -2.97 -0.67 -1.54; O -0.70 -1.45 -3.05; Ti -1.94 -2.42 -1.56; O 1.69 2.72 -1.50; Ti -2.72 1.22 -1.92; Ti -0.20 3.04 -1.91; O 1.78 0.42 -3.12; Ti 3.04 1.23 -1.62; O -2.16 3.08 -1.88"}, "saddle of the hop in another direction": {"energy_over_the_lowest_site_eV": 2.568, "nearest_neighbours_A": "1 O at 1.81, 1 O at 1.94, 1 O at 1.98, 1 O at 2.07, 1 Ti at 2.70", "height_over_the_clean_slab's_outermost_atom_A": 0.23, "most_displaced_atom_of_the_slab": "O, by 1.93 Å, with its neighbours 1 Ta at 1.81, 1 Ti at 2.04 Å", "adatom's_Bader_charge_e": 2.28, "adatom's_Hirshfeld_moment_muB": -0.66, "cell's_moment_muB": 2.5, "adatom's_rough_share_of_the_motion_along_the_path": 0.05, "atoms_around_the_adatom_A": "Ta 0.00 0.00 0.00; O 1.81 -0.07 0.13; O -0.58 1.83 -0.23; O -1.26 -0.19 -1.52; O 0.18 -1.91 -0.78; Ti 1.86 -0.97 -1.69; O 1.62 1.61 -1.69; Ti -1.51 -2.07 -1.70; Ti -2.21 1.49 -1.54; O -3.29 0.63 -0.24; Ti 0.47 3.14 -1.43; O 1.16 -0.43 -3.44; O 2.73 -2.49 -0.49; O -0.96 2.41 -2.77; O -3.35 -1.93 -1.35; Ti 3.40 1.70 -1.73"}, "rearranged structure": {"energy_over_the_lowest_site_eV": -2.042, "place": "beneath the surface", "nearest_neighbours_A": "2 O at 1.85, 1 O at 1.95, 1 O at 2.11, 2 O at 2.18, 1 Ti at 2.66, 2 Ti at 3.08", "height_over_the_clean_slab's_outermost_atom_A": -0.82, "most_displaced_atom_of_the_slab": "Ti, by 2.46 Å, with its neighbours 1 O at 1.95, 3 O at 2.01, 2 O at 2.05, 1 Ti at 2.54, 1 Ta at 2.66, 2 Ti at 2.75, 2 Ti at 2.91 Å", "adatom's_Bader_charge_e": 2.87, "adatom's_Hirshfeld_moment_muB": 0.01, "cell's_moment_muB": 2.0, "atoms_around_the_adatom_A": "Ta 0.00 0.00 0.00; O 1.29 0.89 0.98; O -1.24 -0.97 0.98; O -1.14 1.56 -0.25; O 1.25 -1.70 -0.02; O 1.24 0.57 -1.70; O -0.92 -1.01 -1.70; Ti 1.03 -1.41 -2.00; Ti -2.40 -1.92 -0.20; Ti 2.56 1.70 -0.20; O -3.47 -0.21 -0.35; O 1.24 3.24 -0.35; Ti -3.10 1.68 -0.62; Ti -0.67 3.46 -0.62; O 3.66 0.02 -0.19; O -1.12 -3.49 -0.19; Ti 3.27 -1.86 -0.46; Ti 0.79 -3.68 -0.46; O -0.74 1.00 -3.65; Ti 1.21 0.91 -3.75; Ti -1.24 -0.88 -3.75; O 0.78 -1.07 -3.90"}}, "clean_surface": {"band_edges_on_a_Γ_centred_2x2_mesh_from_the_vacuum_eV": {"r²SCAN+rVV10": [-7.53, -5.3], "HSE06+D3(BJ)": [-8.27, -4.88]}, "the_same_at_the_k_points_of_the_adatom's_runs,_which_can_miss_the_edges": {"r²SCAN+rVV10": [-7.53, -5.3], "HSE06+D3(BJ)": [-8.27, -4.88]}}, "free_atom": {"moment_muB": {"r²SCAN+rVV10": 3.0, "rev-vdW-DF2": 3.0, "PBEsol": 3.0, "HSE06+D3(BJ)": 3.0}}, "notes_on_the_results": {"doubts": ["The search in r²SCAN+rVV10 ended with a site or path that DFT hadn't converged and that might change a barrier.", "The search met a structure in which the atom has gone beneath the surface, or displaced or reacted with its atoms, and which is 2.04 eV lower in r²SCAN+rVV10. So any barriers are those of a metastable adatom, and the barrier to that structure, which wasn't calculated, may be lower.", "In r²SCAN+rVV10 a path between sites that is lower than the hop leads down into a rearranged structure, on the corrected potential. It wasn't counted as a hop, so the atom may well sink or react before it hops, and no rates are given.", "In r²SCAN+rVV10 the lowest site, saddle of the hop in another direction and rearranged structure have partly filled or nearly touching levels, so the energy and moment there may depend on the cell and the k-mesh, and no polaron was sought.", "For the lowest site and saddle of the hop in another direction, the program warned in HSE06+D3(BJ) of excitonic instability.", "For the lowest site, the program warned in HSE06+D3(BJ) that the state's uneven filling of the k-points may be an artefact of exact exchange.", "In HSE06+D3(BJ) the lowest site and saddle of the hop in another direction have partly filled or nearly touching levels, so the energy and moment there may depend on the cell and the k-mesh, and no polaron was sought.", "In PBEsol the spin differs between a site and its saddle. The barrier assumes that it changes freely, and a crossing of the two states elsewhere on the path could lie higher."]}, "run_times": ["r²SCAN+rVV10 relaxation of a clean slab (126 atoms): 224 s on 16 vCPUs (AMD EPYC).", "search for sites and paths on the learned potential PET-MAD-S v1.6.0 (127 atoms): 3,673 s on 16 vCPUs (AMD EPYC).", "r²SCAN+rVV10 single points that steer the search in the DFT code, 12 runs (127 atoms): 579 to 1,292 s each on 16 vCPUs (AMD EPYC, AMD EPYC 9755, Intel Xeon 6975P-C, Intel Xeon Platinum 8488C).", "search for sites and paths on the learned potential PET-MAD-S v1.6.0, corrected to the DFT points so far, 9 runs (127 atoms): 7,008 to 20,818 s each on 16 vCPUs (AMD EPYC, Intel Xeon).", "r²SCAN+rVV10 single points that steer the search in the DFT code, 18 runs (127 atoms): 20 to 44 s each on one H100.", "r²SCAN+rVV10 points that settle a minimum, and its search for lower states, in the DFT code, 5 runs (127 atoms): 69 to 143 s each on one H100.", "r²SCAN+rVV10 points that settle a saddle, and its search for lower states, in the DFT code, 18 runs (127 atoms): 74 to 418 s each on one H100.", "r²SCAN+rVV10 single point of a clean slab, with the search for lower states, in the DFT code (126 atoms): 165 s on 16 vCPUs (AMD EPYC).", "r²SCAN+rVV10 states of a free atom in the DFT code (1 atoms): 64 s on 8 vCPUs (AMD EPYC).", "r²SCAN+rVV10 single point of a clean slab, for its band edges, in the DFT code (126 atoms): 7 s on one H200.", "rev-vdW-DF2 relaxation of a clean slab, 2 runs (126 atoms): 96 to 122 s each on 16 vCPUs (AMD EPYC).", "rev-vdW-DF2 single point of a clean slab, with the search for lower states, in the DFT code (126 atoms): 96 s on 16 vCPUs (AMD EPYC).", "rev-vdW-DF2 states of a free atom in the DFT code (1 atoms): 44 s on 8 vCPUs (AMD EPYC).", "rev-vdW-DF2 points that settle a minimum, and its search for lower states, in the DFT code (127 atoms): 104 s on one H100.", "rev-vdW-DF2 points that settle a saddle, and its search for lower states, in the DFT code (127 atoms): 202 s on one H100.", "PBEsol relaxation of a clean slab, 2 runs (126 atoms): 41 to 105 s each on 16 vCPUs (AMD EPYC).", "PBEsol single point of a clean slab, with the search for lower states, in the DFT code (126 atoms): 71 s on 16 vCPUs (AMD EPYC).", "PBEsol states of a free atom in the DFT code (1 atoms): 22 s on 8 vCPUs (AMD EPYC).", "PBEsol points that settle a minimum, and its search for lower states, in the DFT code (127 atoms): 85 s on one H100.", "PBEsol points that settle a saddle, and its search for lower states, in the DFT code (127 atoms): 121 s on one H100.", "HSE06+D3(BJ) single point of a clean slab, with the search for lower states, in the DFT code (126 atoms): 57 s on one H200.", "HSE06+D3(BJ) states of a free atom in the DFT code (1 atoms): 63 s on 8 vCPUs (AMD EPYC).", "HSE06+D3(BJ) single point of a clean slab, for its band edges, in the DFT code (126 atoms): 9 s on one H200.", "HSE06+D3(BJ) single points, with the search for lower states, in the DFT code (127 atoms): 233 s on one H100."]}